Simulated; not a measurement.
{"guest": "Cl", "face": "TaSi₂(10-12)", "about": "Cl in place of Ta, from the face inwards. That bears on whether it gathers at the face of a growing film of TaSi2, or is buried in it. The face was cut from the crystal with a = 4.80, c = 6.59 Å, with Si outermost.", "method": "Plane-wave PAW DFT in VASP 6.6.1, with its usual datasets at 450 eV. rev-vdW-DF2 made the structures, from the proposals of the learned potential PET-MAD. RPBE, BEEF-vdW and r²SCAN+rVV10 are single points on those, with all lengths scaled to each one's own lattice. The face is an ideal one, in a small cell with no other defect, and energies are electronic unless they say otherwise. The slab is Ta24Si52, 10.2 Å thick with its lowest 24 atoms held, in a cell of 1.02 nm² by 23.9 Å. Its k-mesh is 2×2 shifted for structures and 4×3 shifted for energies, which are extrapolated from a Gaussian smearing of 0.2 eV, and have a dipole correction. The slab's runs have no spin, and each state was tested for a magnet from one start in rev-vdW-DF2. As the clean slab relaxed, an atom moved by 0.37 Å from the ideal cut. Against rev-vdW-DF2's, lengths are +0.6% in RPBE, +0.0% in BEEF-vdW, -0.5% in r²SCAN+rVV10. The guest is counted from HCl less ½ H2, in the gas, and the atom that it replaces from solid Ta, which needn't be in equilibrium with this compound.", "search": "One Ta atom was replaced in each of 4 of its planes. At each site, PET-MAD relaxed 32 starts up to 1.5 Å off the site, and DFT the lowest one or two that stayed within 2.4 Å of it and left the other atoms on theirs. Any structure in which whole planes of the film had slid was set aside, even if lower, since these values are for the unfaulted film. The guest may be lower between the atoms, on top of the face, or where a neighbour has filled the site, none of which is sought here, and nor is any barrier.", "known_errors": ["Our check against measurements, mostly quoted ones, had only lone atoms in pure metals, with no halogen and only two on a lattice site. It added the interstitials' zero-point energies. For the deepest H's energy against the enthalpy of solution in the bulk, in 14 cases (H), rev-vdW-DF2 was off by a mean 0.11 eV (24% of their mean size), and by 21% in the changes between them, which met our mark. The first figure is 42% in RPBE, 52% in BEEF-vdW and 23% in r²SCAN+rVV10. For the face's state against the deepest, beside the enthalpy of segregation, in 15 cases (C, S, Si and H), rev-vdW-DF2 was off by a mean 0.29 eV (23% of their mean size), and by 56% in the changes between them, which missed our mark. The first figure is 25% in RPBE, 25% in BEEF-vdW and 30% in r²SCAN+rVV10. Those on a lattice site were off by 0.70 eV (50%) and 0.75 eV (79%), against measurements that we had marked beforehand as weak.", "In random samples, the differences between a case's states and tops moved by a mean 0.01 eV (1% of their mean size) and at most 0.10 eV, in 174 cases, with two more k-points each way in rev-vdW-DF2. Lone atoms' formation energies then moved by a mean 0.01 eV (1% of their mean size) and at most 0.14 eV, in 171 cases. The Bader charges' grid wasn't tested.", "Our DFT code, a second code with its own datasets, differed on the energies between states and tops by a mean 0.02 eV (1% of their mean size) and at most 0.14 eV, in 122 cases, and in r²SCAN+rVV10 by a mean 0.02 eV (1% of their mean size) and at most 0.15 eV, in 122 cases. It didn't repeat the formation energies.", "On lattice sites, a larger slab moved those differences in rev-vdW-DF2 by a mean 0.11 eV (13% of their mean size) and at most 0.53 eV, in 18 cases, and the formation energies by a mean 0.09 eV (5% of their mean size) and at most 0.59 eV, in 20 cases.", "Between the atoms, a larger slab moved those differences in rev-vdW-DF2 by a mean 0.08 eV (4% of their mean size) and at most 0.37 eV, in 9 cases, and the formation energies by a mean 0.05 eV (4% of their mean size) and at most 0.20 eV, in 9 cases.", "With three times the starts, on the same potential, 1 of 119 states and 1 of 15 tops were new or over 0.05 eV lower."], "sites": [{"site_under_the_outermost_atoms_Å": 0.8, "the_guest_lies": "beside or over the vacancy, rather than in it", "formation_energy_eV": {"rev-vdW-DF2": 1.76, "RPBE": 2.28, "BEEF-vdW": 1.96, "r²SCAN+rVV10": 2.02, "range": "0.52 eV, 26% of their mean size", "signs": "agree"}, "energy_over_that_at_4.2_Å_eV": {"rev-vdW-DF2": -3.54, "RPBE": -3.75, "BEEF-vdW": -3.96, "r²SCAN+rVV10": -3.99, "range": "0.45 eV, 12% of their mean size", "signs": "agree"}, "in_rev-vdW-DF2": {"move_off_the_site_Å": 1.68, "height_over_the_clean_face's_outermost_atoms_Å": 0.25, "nearest_neighbours_Å": {"Si": [2.2]}, "bader_charge_e": -0.71, "largest_move_of_a_film_atom_Å": 1.1, "it_and_its_neighbours_Å": "Cl 0.00 0.00 0.25; Si -1.48 0.52 -1.31"}}, {"site_under_the_outermost_atoms_Å": 1.2, "outcome": "No minimum was found with the guest on that site. DFT's starts ended 2 with the guest over 2.4 Å from the site."}, {"site_under_the_outermost_atoms_Å": 3.3, "the_guest_lies": "beside or over the vacancy, rather than in it", "formation_energy_eV": {"rev-vdW-DF2": 4.93, "RPBE": 5.66, "BEEF-vdW": 5.53, "r²SCAN+rVV10": 5.61, "range": "0.73 eV, 13% of their mean size", "signs": "agree"}, "energy_over_that_at_4.2_Å_eV": {"rev-vdW-DF2": -0.37, "RPBE": -0.37, "BEEF-vdW": -0.4, "r²SCAN+rVV10": -0.41, "range": "0.04 eV, 10% of their mean size", "signs": "agree"}, "in_rev-vdW-DF2": {"move_off_the_site_Å": 1.16, "height_over_the_clean_face's_outermost_atoms_Å": -2.56, "nearest_neighbours_Å": {"Si": [2.41, 2.57, 2.64, 2.65], "Ta": [2.58]}, "bader_charge_e": -0.75, "largest_move_of_a_film_atom_Å": 1.42, "it_and_its_neighbours_Å": "Cl 0.00 0.00 -2.56; Si 0.10 -1.04 -0.38; Si 2.56 -0.16 -2.36; Ta -1.10 -2.01 -3.74; Si -2.62 -0.27 -2.30; Si 1.26 -0.97 -4.68"}}, {"site_under_the_outermost_atoms_Å": 4.2, "the_guest_lies": "beside or over the vacancy, rather than in it", "formation_energy_eV": {"rev-vdW-DF2": 5.3, "RPBE": 6.03, "BEEF-vdW": 5.92, "r²SCAN+rVV10": 6.01, "range": "0.73 eV, 13% of their mean size", "signs": "agree"}, "in_rev-vdW-DF2": {"move_off_the_site_Å": 0.96, "height_over_the_clean_face's_outermost_atoms_Å": -3.47, "nearest_neighbours_Å": {"Si": [2.42, 2.47, 2.55, 2.63, 2.76], "Ta": [2.5]}, "bader_charge_e": -0.79, "largest_move_of_a_film_atom_Å": 0.82, "it_and_its_neighbours_Å": "Cl 0.00 0.00 -3.47; Si 0.04 -1.77 -5.12; Si -2.42 -0.49 -3.30; Ta 1.21 0.49 -1.34; Si -1.12 1.67 -1.90; Si 0.07 -1.85 -1.60; Si 2.71 -0.48 -3.28"}}], "doubts": ["Some of these results are doubtful; see the notes after them."], "notes_on_the_results": {"doubts": ["The state at 0.8 Å isn't the lowest that was found. A structure with the guest over 2.4 Å from the site lies 1.02 eV lower, in rev-vdW-DF2 on the structures' mesh, and such structures weren't sought for themselves.", "The state at 3.3 Å has one of the film's atoms 1.4 Å off its site, so its energy includes that rearrangement.", "The state at 3.3 Å isn't the lowest that was found. A structure with one of the film's atoms moved by over 1.5 Å lies 1.74 eV lower, in rev-vdW-DF2 on the structures' mesh, and such structures weren't sought for themselves."]}, "run_times": ["rev-vdW-DF2 single points on a crystal at several volumes in VASP, 2 runs (1 to 9 atoms): 398 to 716 s each on 16 vCPUs (AMD EPYC).", "RPBE single points on a crystal at several volumes in VASP, 2 runs (1 to 9 atoms): 25 to 119 s each on 16 vCPUs (AMD EPYC).", "BEEF-vdW single points on a crystal at several volumes in VASP, 2 runs (1 to 9 atoms): 386 to 758 s each on 16 vCPUs (AMD EPYC).", "r²SCAN+rVV10 single points on a crystal at several volumes in VASP, 2 runs (1 to 9 atoms): 97 to 454 s each on 16 vCPUs (AMD EPYC).", "a search with the learned potential PET-MAD, 5 runs (76 atoms): 63 to 153 s each on 16 vCPUs (AMD EPYC).", "rev-vdW-DF2 relaxation of a slab in VASP, with the learned potential PET-MAD choosing the steps, 12 runs (76 atoms): 402 to 1,647 s each on 16 vCPUs (AMD EPYC, Intel Xeon).", "rev-vdW-DF2 single point on a slab in VASP, with Bader's charges by critic2, 4 runs (76 atoms): 455 to 665 s each on 16 vCPUs (AMD EPYC, Intel Xeon).", "RPBE, BEEF-vdW and r²SCAN+rVV10 single points on a slab in VASP, 4 runs (76 atoms): 2,154 to 3,557 s each on 16 vCPUs (AMD EPYC, Intel Xeon).", "rev-vdW-DF2 test for spin in VASP, 4 runs (76 atoms): 523 to 762 s each on 16 vCPUs (AMD EPYC, Intel Xeon).", "rev-vdW-DF2 relaxation of a molecule, and its single points in four functionals, in VASP, 2 runs (2 atoms): 132 to 182 s each on 16 vCPUs (AMD EPYC)."]}